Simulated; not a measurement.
{"formula": "Ti3Ir", "space_group": "Pm-3n", "property": "the elastic constants, and the bulk, shear and Young's moduli, in a hybrid", "method": {"name": "small strains in a hybrid, starting from the crystal as relaxed in PBE0", "program": "dft", "run_in": "PBE0", "in_general": "The crystal is strained slightly along each independent direction, in the hybrid that relaxed it and its own magnetic order. Each cell's atoms are relaxed on a coarse k-mesh, and r²SCAN's change of stress on a fine one corrects for that, except in a magnetic or correlated insulator, or where a strain nearly closes r²SCAN's gap. The moduli are Hill's means at 0 K. The DFT code relaxes the crystal and each strained cell's atoms, and gives the stresses. Our own scripts combine them and fit the constants.", "caveats": ["Those differ slightly, which adds to the error of any difference between the runs, and can by itself fail a check."]}, "caution": "Some of these results are doubtful; see the notes after them.", "values": {"bulk_modulus_in_GPa": null, "shear_modulus_in_GPa": null, "Young's_modulus_in_GPa": null}, "structure": {"cell": {"a": 4.99}, "sites": [["Ti", "6c", 0.25, 0, 0.5], ["Ir", "2a", 0, 0, 0]], "relaxed_in": "PBE0", "starting_structure": "a measured one from the Crystallography Open Database"}, "notes_on_the_results": {"notes": ["There are no reliable elastic constants in PBE0. A strained cell lies 3.3 meV per atom lower than it would if its stress were linear in the strain, so the stresses give no reliable elastic constants. That can happen where a strain lets an open shell's orbitals or spins settle into another state, or where the crystal is near an instability.", "A linear fit to the stresses all the same gives, in GPa, C₁₁ = 301, C₁₂ = 129, C₄₄ = −1.2 (atoms relaxed under strains of about 2%, averaged over magnetic domains). By those the crystal would be mechanically unstable. These numbers may be far off, and don't count as results."]}, "run_times": {"this_calculation": ["r²SCAN relaxation in a fixed cell for the elastic constants, 9 runs (8 atoms, 14×14×14 k-mesh, spin-polarised): from 2.7 min to 8.7 min (both of those: 3 steps) on 16 vCPUs, summing to 46 min.", "PBE0 relaxation in a fixed cell for the elastic constants, 5 runs (8 atoms, 54 k-points, spin-polarised): from 5.2 min (6 steps) to 20 min (8 steps) on 16 vCPUs, summing to 51 min.", "r²SCAN single point for the elastic constants, 18 runs (8 atoms, spin-polarised): from 10 s (54 k-points) to 21 s (5×5×5 k-mesh) on 4 vCPUs, summing to 4.3 min.", "r²SCAN single point for the elastic constants, 7 runs (8 atoms, 14×14×14 k-mesh, spin-polarised): 45 s to 3.2 min each on 16 vCPUs, summing to 11 min.", "PBE0 single point for the elastic constants, 4 runs (8 atoms, 5×5×5 k-mesh, spin-polarised): 4.7 to 10 min each on 16 vCPUs (Intel Xeon), summing to 33 min.", "Together these used 38 vCPU-hours."]}}